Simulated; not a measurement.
{"formula": "BaCaBiI", "space_group": "R-3m", "property": "effective masses", "method": {"name": "r²SCAN+rVV10 without spin–orbit coupling or phonons, as the bare bands' conductivity masses, averaged over each edge's carriers at 300 K", "program": "The DFT code and BoltzTraP2 26.3.1"}, "notes": ["A carrier's mass is the harmonic mean over directions.", "The distance to the next band is the least at one k-point, among the states within 0.1 eV of the edge.", "Spin–orbit coupling on its heavy atoms can change the masses markedly.", "Coordinates of k are in the reciprocal axes of the conventional cell.", "The remaining notes are on the crystal's structure and ground state.", "Without spin–orbit coupling, the gap in r²SCAN+rVV10 of a compound of Pb, Bi or Po can be far wider than the real one, as it is in PbTe and Bi₂Te₃.", "With spin–orbit coupling a gap in r²SCAN+rVV10 is usually too narrow, so it needn't be nearer the real one than the gap without."], "caution": "Some of these results are doubtful; see the notes after them.", "structure": {"cell": {"a": 5.317, "c": 42.012}, "sites": [["Ba", "6c", 0, 0, 0.0998], ["Ca", "6c", 0, 0, 0.3057], ["Bi", "6c", 0, 0, 0.3833], ["I", "6c", 0, 0, 0.1975]], "relaxed_in": "r²SCAN+rVV10", "starting_structure": "a calculated one from the Alexandria database"}, "values": {"electron_mass_mₑ": 0.58, "electron_masses_by_direction_mₑ": {"in the ab plane": 0.55, "along c": 0.63}, "electron_density_of_states_mass_mₑ": 1.3, "effective_density_of_conduction_states_at_300_K_per_cm3": 3.6e+19, "conduction_bottom_at": "zone-boundary point k = (0, 0.5, 1)", "distance_to_the_next_conduction_band_eV": 0.52, "hole_mass_mₑ": 5.4, "hole_masses_by_direction_mₑ": {"in the ab plane": 6.0, "along c": 4.5}, "hole_density_of_states_mass_mₑ": 9.1, "effective_density_of_valence_states_at_300_K_per_cm3": 6.9e+20, "valence_top_at": "Γ", "distance_to_the_next_valence_band_eV": 0.0}, "ground_state": {"method": "r²SCAN+rVV10", "program": "dft", "energy_above_hull_meV_per_atom": 34, "magnetic_order": "none"}, "notes_on_the_results": {"notes": ["With spin–orbit coupling the valence top is at the zone-boundary point k = (0, 0, 1.5), so the holes' masses may differ from these."], "on_the_method": {"known_error": "We have no test on bands as narrow as its holes', whose masses depend strongly on the functional, and whose real carriers often hop as small polarons."}}, "run_times": {"this_property": ["r²SCAN+rVV10 single point with band energies (8 atoms, 49 k-points, bands at 21 k-points): 8 s on 4 vCPUs (AMD EPYC).", "r²SCAN+rVV10 single point with band energies, 5 runs (8 atoms, 49 k-points): from 7 s (bands at 123 k-points) to 36 s (bands at 320 k-points) on 16 vCPUs, summing to 1.8 min.", "BoltzTraP2, band interpolation and Boltzmann transport (8 atoms, 7 bands, 512 irreducible k-points): 14 s on 4 vCPUs (AMD EPYC).", "Together these used 30 vCPU-minutes."]}}